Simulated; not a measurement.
{"fragment": "cyclo[CCCHCHCHCH]", "formula": "C6H4", "face": "Rh(111)", "about": "Part of a network of reactions for the thermal atomic layer deposition of Rh on itself. The slab was cut from the crystal at rev-vdW-DF2's lattice (a = 3.811 Å), and is 6.6 Å thick, with its lowest 50% of atoms held. In rev-vdW-DF2's tests of this slab with Cl, CO and an adatom, a finer k-mesh than the energies' moved an energy of adsorption by up to 0.01 eV (0.6%), a wider cell (where the site was the same) by 0.04 eV (2.1%), and more held layers by 0.06 eV (3.0%), where the percentages are of those energies' mean size. The clean slab has no moment in rev-vdW-DF2, but r²SCAN+rVV10 has a magnetic state that is 3 meV an atom lower, which isn't used.", "method": "Plane-wave PAW DFT. rev-vdW-DF2 made the structures and vibrations, from starts that learned potentials proposed, and r²SCAN+rVV10, optB88-vdW and RPBE are single points on those structures. optB88-vdW is close kin to rev-vdW-DF2, so their agreement shows little, and RPBE has no dispersion, so it binds large fragments too weakly. A star marks what is adsorbed. Each fragment is alone in its cell on a clean face, where a film that grows is crowded and rough. Energies are electronic, with no zero-point energy unless they say so. The slab is Rh64, with its lowest 32 atoms held, in a cell of 1.01 nm² by 25 Å, with a dipole correction. Its k-mesh is 2×2 shifted for structures and 3×3 shifted for energies, which are extrapolated from a Gaussian smearing of 0.2 eV. Each energy had a search for lower electronic states. rev-vdW-DF2's also tested for a magnet, and the other methods have spin only where it found one. Free molecules and solids were relaxed in rev-vdW-DF2 too, in cells and meshes of their own, and each method has one cutoff for them and the slab. Atoms count as bonded within 1.22 times the sum of their covalent radii plus 0.1 Å, and hollows of different stacking aren't told apart. Wavenumbers are with the slab held still, so by the reduced mass the stretch of a bond to one of its atoms is too low, by up to about half where that atom is much the lighter.", "search": "The learned potential PET-MAD relaxed 112 starts, which were made by docking it at random sites. It then tried 96 changes to the lowest. Another learned potential relaxed 144 more starts. DFT relaxed 3 of the proposed structures.", "known_errors": ["Against 9 binding energies of H, O and small molecules on Ru, Rh and Ir, derived from measurements, the mean absolute error was 0.33 eV (29% of the mean size) in rev-vdW-DF2, 0.49 (43%) in r²SCAN+rVV10, 0.33 (29%) in optB88-vdW and 0.29 (25%) in RPBE. In rev-vdW-DF2, all of them were too strong. RPBE's error is mostly that of NH₃ and two alkanes, which it binds too weakly or not at all. In rev-vdW-DF2, 7 differences between them of over 0.2 eV (0.61 on average) were 25% off, and 100% had the right sign. So rev-vdW-DF2 missed our pass mark (0.2 eV and 25%, with differences under 50% off and 85% right in sign). Trends between faces are barely tested. No measured case had a halogen, a precursor or a large ligand, or was on Mo or a compound.", "A random 75 early fragments were searched again, about three times as hard and from another seed. In rev-vdW-DF2 that found a state over 0.1 eV lower (3% of a mean formation energy) in 6 of them, by at most 0.8 eV. The larger ones among them had had about 50 to 65 starts on PET-MAD, where later ones have 112."], "first_starts_that_became_something_else_on_PET-MAD": {"cyclo[CCCCHCHCH]* + H*": 4, "cyclo[CCCHCCHCH]* + H*": 2, "CHCHCHCHCC*": 2}, "formation_energy_eV": {"reaction": "6 CH4(g) → cyclo[CCCHCHCHCH]* + 10 H2(g)", "rev-vdW-DF2": 6.02, "r²SCAN+rVV10": 6.76, "optB88-vdW": 5.99, "RPBE": 7.72, "range": "1.73 eV, 26% of their mean size (0.77 eV without RPBE)", "signs": "agree"}, "in_rev-vdW-DF2": {"bonded": "C to 2 Rh (×2)", "bonds_to_the_slab_Å": {"C1–Rh(s)": [2.02, 2.21], "C2–Rh(s)": [2.02, 2.21]}, "own_bonds_Å": {"C1–C2": 1.42, "C2–C3": 1.42, "C3–C5": 1.38, "C5–C7": 1.42, "C1–C9": 1.42, "C7–C9": 1.38}, "bader_charge_e": -0.28, "bader_charges_e": {"C1": -0.2, "C2": -0.2, "C3": -0.0, "C5": -0.01, "C7": -0.01, "C9": -0.0}, "work_function_eV": {"clean": 5.43, "with_it": 4.71}, "d_band_centre_of_the_bonded_atoms_when_clean_eV": -1.77, "largest_move_of_a_slab_atom_Å": 0.1, "wavenumbers_cm-1": "57 94 101 203 216 264 395 413 628 636 652 704 816 920 947 960 964 1003 1098 1151 1181 1301 1368 1370 1480 1523 3064 3067 3081 3094", "poses_and_their_eV_above_it_on_the_structures_mesh": [["C to 2 Rh (×2)", 0.0], ["C to 2 Rh (×2)", 0.03], ["C to 2 Rh (×2)", 0.07]], "structure_Å": "C1 0.00 0.00 1.70; C2 -0.71 -1.23 1.70; C3 -0.73 -2.05 2.86; H4 -1.29 -2.99 2.87; C5 -0.05 -1.61 3.98; H6 -0.05 -2.22 4.89; C7 0.66 -0.38 3.98; H8 1.19 -0.07 4.89; C9 0.70 0.43 2.86; H10 1.23 1.38 2.87; Rh(s) -0.55 1.10 0.09; Rh(s) 0.80 -1.28 0.08; Rh(s) -1.94 -1.30 0.09"}, "run_times": ["a search for a fragment's poses with the learned potential PET-MAD (74 atoms): 528 s on 16 vCPUs (AMD EPYC).", "relaxations with a learned potential, and not DFT (74 atoms): 25 s on one shared H100.", "rev-vdW-DF2 relaxation of a slab, 4 runs (64 to 74 atoms): 27 to 194 s each on 16 vCPUs (AMD EPYC).", "rev-vdW-DF2 single point on a slab, with a search for lower electronic states, 3 runs (64 to 74 atoms): 18 to 338 s each on 16 vCPUs (AMD EPYC).", "r²SCAN+rVV10 single point on a slab, with a search for lower electronic states, 2 runs (64 to 74 atoms): 101 to 221 s each on 16 vCPUs (AMD EPYC).", "optB88-vdW single point on a slab, with a search for lower electronic states, 2 runs (64 to 74 atoms): 40 to 70 s each on 16 vCPUs (AMD EPYC).", "RPBE single point on a slab, with a search for lower electronic states, 2 runs (64 to 74 atoms): 29 to 43 s each on 16 vCPUs (AMD EPYC).", "rev-vdW-DF2 force constants of an adsorbate by finite differences in the DFT code, 2 runs (74 atoms): 452 to 486 s each on 16 vCPUs (AMD EPYC)."]}